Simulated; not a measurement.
{"formula": "GaAl3N4", "space_group": "Pmn2_1", "property": "point defect", "of": {"defect": "Al on Ga's site"}, "method": {"name": "r²SCAN supercell at one k-point, searched from several starting structures in PBEsol, corrected for its size, and set against HSE06's band edges", "program": "VASP 6.6.1, with our DFT code for the band edges and the permittivity, and pydefect 0.10.1 for the correction", "known_error": "This sort of defect wasn't checked systematically, but donors' levels deeper than 0.1 eV were 0.4 eV from measured ones on average, and anion vacancies' 0.6 eV; formation energies were 0.5 eV off for Schottky and Frenkel pairs, nearly all in halides, and a like calculation of neutral oxygen vacancies was 0.8 eV off."}, "notes": ["Charges from +2 to −2 were calculated, in a supercell of 64 atoms whose images lie 9.7 Å apart. There, at one mean-value k-point, away from Γ, VASP relaxed 13 defect structures with PBEsol, and then, with r²SCAN, the best at each charge that the defect held. A relaxation stops, often at its first step in the second functional, once it is predicted to gain under 4 meV more in the first or 8 meV in the second, and that gain is counted. One that runs out of steps may have up to 50 meV left. The size correction (after Kumagai and Oba) uses a static permittivity of 8.1 to 9.4 by axis.", "An electron that might trap itself beside it wasn't sought. Only the nearest neighbours are listed, so longer bonds may be left out. HSE06 often makes so wide a gap too narrow, by a few tenths of an eV or, in the widest, by over 2 eV, so levels may lie further from one edge or both than is given, and one just inside the true gap may be missed. The edges' error also passes into the formation energies of charged states, and of those with a shallow or localised carrier.", "The remaining notes are on the crystal's structure and ground state.", "The gap in r²SCAN is typically 20 to 30% too narrow, by our tests."], "caution": "Some of these results are doubtful; see the notes after them.", "values": {"host_band_gap_eV": 4.96, "stable_charges": [0], "transition_levels": [], "formation_energy_with_fermi_level_at_valence_band_top_eV": {"0": -0.05}, "formation_energy_with_fermi_level_in_mid_gap_eV": -0.05, "growth_for_these_energies": {"favours_the_defect": "most", "chemical_potentials_from_elements_at_0_K_eV": {"Al": -1.96, "Ga": 0.0}, "in_equilibrium_with": ["solid AlN from the Materials Project"]}}, "structure": {"cell": {"a": 6.248, "b": 5.41, "c": 5.039}, "sites": [["Ga", "2a", 0, 0.1661, 0], ["Al", "2a", 0, 0.8314, 0.4996], ["Al", "4b", 0.2499, 0.3339, 0.4995], ["N", "2a", 0, 0.1651, 0.3899], ["N", "2a", 0, 0.8248, 0.876], ["N", "4b", 0.2444, 0.6631, 0.3758]], "relaxed_in": "r²SCAN", "starting_structure": "a calculated one from the Alexandria database"}, "ground_state": {"method": "r²SCAN", "program": "our DFT code", "energy_above_hull_meV_per_atom": 2, "magnetic_order": "none"}, "notes_on_the_results": {"notes": ["Aligned by the mean electrostatic potential, HSE06's valence-band top lies 0.64 eV below r²SCAN's, and its conduction-band bottom 0.12 eV above r²SCAN's, whose gap is 4.20 eV with the supercell's settings. Unless it is said below, a deep level stays put while those edges move, so its depth changes by that edge's shift.", "The defect is neutral at every Fermi level, with no level in the gap.", "At a charge of 0, it has 4 N at 1.89 Å, where Ga had 4 N at 1.95 Å.", "These energies put the crystal 2 meV per atom above its competing phases of other formulas, which is within the functional's error, so it is taken as level with them, which narrows the chemical potentials' range or fixes them.", "With the Fermi level at the valence-band top, the formation energy is 2.29 eV at a charge of +2. By these runs that charge is never stable, and in a larger cell the defect may not keep it.", "N₂ is taken as no richer than at 1000 K and 1 bar, and all else is at 0 K. When neutral it costs about nothing, so it mixes freely with the host."]}, "run_times": {"this_property": ["Our DFT code, r²SCAN single point (16 atoms, 54 k-points): 5 s on 4 vCPUs (AMD EPYC).", "Our DFT code, HSE06 single point (16 atoms, 36 k-points): 19 s on 16 vCPUs (AMD EPYC).", "Our DFT code, r²SCAN single point with band energies (16 atoms, 108 k-points, bands at 4 k-points): 7 s on 4 vCPUs (AMD EPYC).", "Our DFT code, r²SCAN DFPT Γ-point phonons, permittivity and Born charges with their ground state (16 atoms, 54 k-points, further k-points of its own for the field's response): 25 s on 16 vCPUs (AMD EPYC).", "pydefect, finite-size charge corrections, 15 runs: 2 to 3 s each on 4 vCPUs (AMD EPYC), summing to 32 s.", "Its runs, timed or not, include those on the perfect crystal, and any on an element, but not those behind its hull of competing phases."]}}